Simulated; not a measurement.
{"formula": "Na2Ba2UO2S4", "space_group": "P-1", "property": "point defect", "of": {"defect": "U vacancy"}, "method": {"name": "r²SCAN supercell at one k-point, searched from several starting structures in PBEsol, corrected for its size, and set against HSE06's band edges", "program": "VASP 6.6.1, with our DFT code for the band edges and the permittivity, and pydefect 0.10.1 for the correction"}, "notes": ["Charges from +4 to −6 were calculated, in a supercell of 55 atoms whose images lie 10.6 Å apart. There, at one mean-value k-point, away from Γ, VASP relaxed 83 defect structures with PBEsol, and then, with r²SCAN, the best at each charge that the defect held. A relaxation stops, often at its first step in the second functional, once it is predicted to gain under 4 meV more in the first or 8 meV in the second, and that gain is counted. One that runs out of steps may have up to 50 meV left. The size correction (after Kumagai and Oba) uses a static permittivity of 10.6 to 15.3 by axis.", "The band edges are HSE06's, by our DFT code, 2.6 eV apart. Aligned by the mean electrostatic potential, HSE06's valence-band top lies 0.34 eV below r²SCAN's, and its conduction-band bottom 0.79 eV above r²SCAN's, whose gap is 1.42 eV with the supercell's settings. These values leave out spin–orbit coupling, which narrows the ground state's gap by 0.07 eV. Unless it is said below, a deep level stays put while those edges move, so its depth changes by that edge's shift.", "The remaining notes are on the crystal's structure and ground state.", "The gap in r²SCAN is typically 20 to 30% too narrow, by our tests."], "caution": "Some of these results are doubtful; see the notes after them.", "structure": {"cell": {"a": 6.394, "b": 6.744, "c": 6.793, "alpha": 81.21, "beta": 67.13, "gamma": 72.77}, "sites": [["Na", "2i", 0.1291, 0.4063, 0.2104], ["Ba", "2i", 0.4187, 0.8095, 0.3247], ["U", "1a", 0, 0, 0], ["O", "2i", 0.2353, 0.0845, 0.0445], ["S", "2i", 0.1016, 0.1988, 0.6177], ["S", "2i", 0.319, 0.6576, 0.8196]], "relaxed_in": "r²SCAN", "starting_structure": "a measured one from the Crystallography Open Database"}, "values": {"stable_charges": null, "transition_levels": null, "formation_energy_with_fermi_level_at_valence_band_top_eV": null, "formation_energy_with_fermi_level_in_mid_gap_eV": null}, "ground_state": {"method": "r²SCAN", "program": "our DFT code", "energy_above_hull_meV_per_atom": 0, "magnetic_order": "none"}, "notes_on_the_results": {"notes": ["The defect's levels aren't settled, since at a charge of −5 a run didn't finish or didn't settle.", "The study goes on without counting those runs of the defect, so none of the numbers below is settled. That leaves no calculated state at a charge of −5, though one there may be stable. It may lie far lower, so any formation energy below may be far too high, and any charge beyond those that were calculated is a guess. As the Fermi level rises through the gap, the defect's charge goes from +4 to +2, then 0, then −2. (+4/+2) lies 0.69 eV above the valence-band top and 1.86 eV below the conduction-band bottom. It takes more than one electron at once (negative U), and there the charge +3 lies 0.32 eV higher. (+2/0) lies 1.26 eV above the valence-band top and 1.30 eV below the conduction-band bottom. It takes more than one electron at once (negative U), and there the charge +1 lies 0.47 eV higher. (0/−2) lies 2.28 eV above the valence-band top and 0.28 eV below the conduction-band bottom. It takes more than one electron at once, but there the charge −1 lies 0.03 eV higher, so near that a negative U isn't shown.", "At a charge of −2, one O atom nearby moves 1.9 Å, and then has 1 S at 1.59 Å, while one other O atom moves 1.3 Å, and 3 atoms have between them formed 2 O–S bonds of 1.59 Å. At a charge of 0, one S atom nearby moves 1.8 Å towards the site, and then has 2 O at 1.50 to 1.53 Å and 1 S at 2.15 Å. At a charge of +2, one S atom nearby moves 2.8 Å, into the empty site, and then has 2 O at 1.47 Å and 2 S at 2.01 to 2.04 Å. At a charge of +4, one S atom nearby moves 2.8 Å, into the empty site, and then has 2 O at 1.48 Å and 2 S at 2.00 to 2.03 Å, while one other S atom moves 2.1 Å away from the site, and 7 atoms have between them formed 2 O–S bonds of 1.48 Å and 3 S–S bonds of 2.00 to 2.08 Å.", "Formation energy, not settled: 3.28 eV with the Fermi level in mid-gap (−0.64 eV at the valence-band top and 2.72 eV at the conduction-band bottom), under the conditions of growth that favour the defect most, with a chemical potential, counted from the element at 0 K, of −6.90 eV for U, in equilibrium with solid BaS from the Materials Project, solid Na₂SO₄ from the Materials Project, solid BaS₂ from the Materials Project and solid Na₂S₂ from the Materials Project. Under the conditions that favour it least, it costs 2.12 eV more. Where the energy is below zero, the defect would form until it had moved the Fermi level.", "At a charge of +4 the defect can capture an electron from the conduction-band bottom, which frees 1.55 eV. Its luminescence isn't settled, since with the atoms held the charge of +3 didn't stay on the defect, so these numbers are only for information. The atoms then rearrange, by 12.1 amu^½ Å in mass-weighted distance, and give 0.26 eV to phonons, so the emission peaks at 1.29 eV. Of that relaxation, 0.25 eV is the correction for the cell's size, mostly for the ions' polarisation beyond it. The motion and its forces are only those within the cell. An atom moves by 1.5 Å or more, so that distance is too long if a like site lies nearer. They relax too little within the cell for the phonons' energy to be told from noise, but by a classical estimate the band is 0.27 eV wide at half its height at 300 K. The two states' parabolas cross 1.6 eV up, which is the classical barrier to capture without light. Any error in HSE06's gap passes into these energies. This capture is at the level (+4/+3), 1.01 eV above the valence-band top and 1.55 eV below the conduction-band bottom. That isn't among the levels above, since the state at a charge of +3 misses being stable by 0.32 eV where it comes nearest. In that state, with one unpaired electron and 66% of the atoms' spin on one S, one S atom nearby moves 2.8 Å, into the empty site, and then has 2 O at 1.48 Å and 2 S at 2.00 to 2.04 Å.", "At a charge of −4 or above, the vacancy's holes can bond the anions around it in many ways. So further starting structures brought those anions together, or moved one towards the empty site. The most promising new structures, if any, were also relaxed in r²SCAN, and count where it finds them clearly lower. A still lower one isn't ruled out. Much of the conduction-band bottom lies on U, whose 5f levels r²SCAN misplaces, so the defect's levels are less sure than usual. That near the conduction-band bottom, and at so high a charge, (0/−2) may not lie in the gap at all, given the error of the correction for the cell's size. (0/−2) lies inside r²SCAN's own conduction band, and is in the gap only if it really stays put while that edge moves to HSE06's.", "At a charge of +2 and +4 it has in effect become S on U's site beside a vacancy of S. No barrier to that change was calculated, so a plain vacancy may persist, with other levels. Only the nearest neighbours are listed, so longer bonds may be left out."], "on_the_method": {"known_error": "This sort of defect wasn't checked systematically, but donors' levels deeper than 0.1 eV were 0.4 eV from measured ones on average, and anion vacancies' 0.6 eV; formation energies were 0.5 eV off for Schottky and Frenkel pairs, nearly all in halides, and a like calculation of neutral oxygen vacancies was 0.8 eV off."}}, "run_times": {"this_property": ["Our DFT code, r²SCAN single point (11 atoms, 36 k-points): 7 s on 4 vCPUs (AMD EPYC).", "Our DFT code, HSE06 single point with band energies (11 atoms, 75 k-points, bands at 4 k-points): 3.0 min on 32 vCPUs (AMD EPYC).", "Our DFT code, r²SCAN single point with band energies (11 atoms, 80 k-points, bands at 4 k-points): 20 s on 4 vCPUs (AMD EPYC).", "Our DFT code, r²SCAN DFPT Γ-point phonons, permittivity and Born charges with their ground state (11 atoms, 120 k-points, 288-point k-mesh for the field's response in a reduced basis, 8×8×8 k-mesh for the sum of the electric susceptibility): 7.3 min on 16 vCPUs (AMD EPYC).", "pydefect, finite-size charge corrections, 94 runs: 2 to 3 s each on 4 vCPUs, summing to 3.3 min.", "Its runs, timed or not, include those on the perfect crystal, and any on an element, but not those behind its hull of competing phases."]}}